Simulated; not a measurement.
{"formula": "Cu2HgF4", "space_group": "C2/c", "property": "relaxed structure and formation energy", "method": {"name": "r²SCAN", "program": "dft", "known_error": "On oxides and halides in our tests, it missed measured formation enthalpies by 0.07 eV per atom and volumes by 1% on average. Its competing phases and elements may have used any of our builds. Put on one zero, their energies agreed within 0.13 meV per atom in nine of ten, but about one magnetic run in fifty ended in another state."}, "notes": ["The values with spin–orbit coupling rest on a further run, with no atom moved and the spins started along c. All the others leave it out.", "The hull is built from a list of measured and predicted phases of these elements, in the same method. Most of those were relaxed by a learned potential and then loosely by DFT, which in a few left the potential's cell as it was.", "In our tests the cohesive energies of 22 transition metals missed by 0.4 eV per atom on average, and a compound carries its elements' errors in proportion.", "The states at the Fermi level are averaged over about 0.1 eV.", "A label such as Cu1 counts that element's sites, in the structure's order.", "The formation energy is relative to fcc Cu, solid Hg and F₂ molecules.", "Our list of phases has no other structure of this formula, so none was compared.", "Without a U, r²SCAN can turn an insulating oxide or halide with moments into a metal.", "r²SCAN can give a metal moments that are too large, or that the real one lacks, and can choose the wrong order."], "caution": "Some of these results are doubtful; see the notes after them.", "structure": {"cell": {"a": 9.709, "b": 8.811, "c": 5.525, "beta": 115.82}, "sites": [["Cu", "4a", 0, 0, 0], ["Cu", "4c", 0.25, 0.25, 0], ["Hg", "4e", 0, 0.4833, 0.25], ["F", "8f", 0.0909, 0.1958, 0.0946], ["F", "8f", 0.1888, 0.0881, 0.7461]], "relaxed_in": "r²SCAN", "before_relaxation": {"source": "a calculated one from the Alexandria database", "space_group": "C2/c", "cell": {"a": 9.958, "b": 8.927, "c": 5.552, "beta": 117.22}, "sites": [["Cu", "4a", 0, 0, 0], ["Cu", "4c", 0.25, 0.25, 0], ["Hg", "4e", 0, 0.4688, 0.25], ["F", "8f", 0.0851, 0.2013, 0.0788], ["F", "8f", 0.1953, 0.0822, 0.7517]]}}, "values": {"formation_energy_eV_per_atom": -1.495, "energy_above_hull_meV_per_atom": 76, "cohesive_energy_eV_per_atom": 3.18, "band_gap_eV": 0.0, "states_at_fermi_level_per_eV_per_atom": 0.27, "unenhanced_sommerfeld_coefficient_mJ_per_K2_per_mol_of_atoms": 0.64, "density_g_per_cm3": 6.3, "volume_Å3_per_atom": 15.2, "magnetic_order": "ferromagnetic", "kind_of_order_is_decided_in_this_method": false, "net_moment_μB_per_formula_unit": 1.7, "formation_energy_with_spin_orbit_eV_per_atom": -1.489, "band_gap_with_spin_orbit_eV": 0.0, "states_at_fermi_level_with_spin_orbit_per_eV_per_atom": 0.26, "dimensions_of_bonding": 3, "is_polar": false, "nearest_neighbours_Å": {"Cu–F": 1.89, "Hg–Hg": 2.78}, "neighbours": {"Cu1": "4 F (2 at 1.90 and 2 at 1.91 Å) and 2 Cu at 2.76 Å [CuF₄ square]", "Cu2": "4 F (2 at 1.89 and 2 at 1.91 Å) and 2 Hg at 3.23 Å [CuF₄ square]", "Hg": "2 Hg at 2.78 Å (168° apart) and 2 Cu at 3.23 Å", "F1": "2 Cu at 1.89 and 1.90 Å (119° apart)", "F2": "2 Cu at 1.91 Å (136° apart)"}, "lowest_mixture_of_other_formulas": [{"formula": "CuF2", "space_group": "P2_1/c", "share_of_atoms": 0.857, "formation_energy_eV_per_atom": -1.833, "structure_is_from": "the Materials Project"}, {"formula": "Hg", "share_of_atoms": 0.143}], "energy_above_that_mixture_meV_per_atom": 76}, "notes_on_the_results": {"notes": ["DFT reaches this structure both by itself and after a learned potential has taken the relaxation's first steps. No distortion of lower symmetry was looked for, except any that an order of spins or orbitals brings, so the crystal may be unstable against one.", "Through its 4 F, each Cu shares corners with 4 Cu (Cu–F–Cu 119 to 136°). That count leaves out Hg.", "The magnetic order is undecided, since the lowest states are too close to rank with confidence.", "Its electrons could fill whole bands, but these overlap the next by at least 1.92 eV."]}, "run_times": {"relaxation_and_ground_state": ["The learned potential PET-MAD, first guess at the structure, which DFT may not use (14 atoms): 14 s on 4 vCPUs (AMD EPYC).", "r²SCAN single point, 3 runs (14 atoms): from 19 s (120 k-points, light settings) to 35 s (45 k-points, spin-polarised) on 4 vCPUs (Intel Xeon), summing to 87 s.", "r²SCAN single point, 16 runs (spin-polarised, light settings): from 10 s (14 atoms, 120 k-points) to 49 s (28 atoms, 60 k-points) on 16 vCPUs (Intel Xeon), summing to 6.7 min.", "r²SCAN relaxation, 9 runs (spin-polarised): from 12 s (14 atoms, 75 k-points, 5 steps) to 5.5 min (14 atoms, 490 k-points, 12 steps) on 16 vCPUs (Intel Xeon), summing to 19 min.", "r²SCAN single point with band energies (14 atoms, 490 k-points, bands at 276 k-points, spin-polarised): 41 s on 16 vCPUs (Intel Xeon).", "r²SCAN single point with density of states (14 atoms, 96 k-points, 768-point k-mesh for the density of states, spin-polarised): 28 s on 16 vCPUs (Intel Xeon).", "r²SCAN+SOC single point with density of states (14 atoms, 96 k-points, 768-point k-mesh for the density of states): 99 s on 16 vCPUs (Intel Xeon).", "Together these used 7.6 vCPU-hours."]}}